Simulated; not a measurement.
{"formula": "Ga3Te3I", "space_group": "Pnma", "property": "Bader charges", "method": {"name": "r²SCAN+rVV10, with Bader's analysis of the density", "program": "our DFT code", "known_error": "In our tests on over 100 crystals, our DFT code's and VASP's mean charges of an element differed by 0.01 e in the median, and by about 0.3 e at most, in perchlorates, where our DFT code's match a calculation with all the electrons."}, "notes": ["Sites are numbered by element in the order of the structure's list, and are given only where an element's atoms differ by 0.05 e or more.", "A Bader charge is not an oxidation state: in a salt it's usually smaller, and in an alloy it also counts how the atoms share the space.", "Our own script averages the atoms' charges, and gives any maximum of the density on a bond between two like atoms of a non-metal or metalloid to those atoms.", "The values leave out spin–orbit coupling.", "The remaining notes are on the crystal's structure and ground state.", "The gap in r²SCAN+rVV10 is typically 20 to 30% too narrow, by our tests."], "values": {"mean_charges_e": {"Ga": 0.58, "Te": -0.43, "I": -0.44}, "charges_of_unlike_sites_e": {"Ga1": 0.49, "Ga2": 0.75, "Ga3": 0.5}, "mean_basin_volumes_Å3": {"Ga": 18.4, "Te": 41.0, "I": 46.9}}, "structure": {"cell": {"a": 11.205, "b": 4.1, "c": 19.59}, "sites": [["Ga", "4c", 0.0584, 0.25, 0.0996], ["Ga", "4c", 0.1605, 0.25, 0.6325], ["Ga", "4c", 0.1729, 0.25, 0.9939], ["Te", "4c", 0.0838, 0.25, 0.8686], ["Te", "4c", 0.1722, 0.25, 0.4983], ["Te", "4c", 0.2325, 0.25, 0.1926], ["I", "4c", 0.4433, 0.25, 0.8295]], "relaxed_in": "r²SCAN+rVV10", "starting_structure": "a measured one from the Crystallography Open Database"}, "ground_state": {"method": "r²SCAN+rVV10", "program": "our DFT code", "energy_above_hull_meV_per_atom": 0, "magnetic_order": "none"}, "run_times": {"this_property": ["Our DFT code, r²SCAN+rVV10 single point with Bader charges (28 atoms, 40 k-points): 48 s on 16 vCPUs (AMD EPYC)."]}}